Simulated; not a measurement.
{"formula": "AgPO3", "space_group": "P2_1/c", "property": "barrier to an ion's migration", "of": {"ion": "Ag", "charge": 1, "mechanism": "vacancy", "path": "the easiest that leads in all three directions"}, "method": {"name": "r²SCAN in a supercell, on paths from nudged elastic bands in the learned potential PET-MAD", "program": "The DFT code, with UPET 0.3.1 and ASE 3.30 for the paths", "known_error": "For vacancies of singly charged cations in eleven crystals in our tests, plain r²SCAN missed measured barriers by 0.1 eV on average, and at worst by 0.3 eV."}, "notes": ["The barrier is the least energy, above the lowest form of one isolated vacancy, at which the hops that were found join into one network in three directions. The energy to make the vacancy, its binding to other defects, and zero-point motion are left out.", "The supercell has 80 atoms and repeats every 9.5 Å, with the crystal's lattice held. The vacancy is made by removing Ag⁺, against a uniform background charge, so no polaron goes with it.", "The potential's own figures and the size corrections come from structures that the learned potential PET-MAD relaxed and DFT didn't. The potential was trained on r²SCAN, and has no notion of charge.", "Each energy has its own size correction, for the strain between the defect and its periodic copies, which the potential finds in a cell of 320 atoms.", "An element's sites are numbered in the order in which the structure lists them.", "The search follows a limited number of forms and hops, and can miss a lower path.", "Fixed settings of the search for hops, unless a run says otherwise: BFGS relaxes the defect's forms to 0.015 eV/Å or for 150 steps, whichever comes first. Each hop is first relaxed halfway along, in up to 5 of the roomiest ways past the atoms in between. Only hops that may bear on a barrier, and a few more, get a band, by one of those ways. Another way gets one only if its middle lies below that band's top, so a lower way can be missed. A band starts with 5 to 9 images between its ends, and has springs of 1 eV/Å² and the improved tangent. FIRE moves it to 0.3 eV/Å or for 25 steps, and then, with its top image climbing and looser limits for the others, to 0.04 eV/Å or for 80 steps. A band that passes a resting place is split there. A top image that hasn't settled is then moved on its own, by BFGS. A hop is given up if its ends relax to other places, if over 0.12 eV/Å is left on its top image, or if an atom jumps over 2.2 Å between images. In a larger cell BFGS relaxes each form and saddle to 0.01 eV/Å or for 110 steps, with a saddle kept from moving along its unstable mode, or along its band if none is found. It counts as lost there if its fastest atom's distance to one of its 4 nearest neighbours changes by over 0.3 Å. Any band still running 120 minutes into the search is stopped, and so is any relaxation at 180 minutes.", "Fixed settings of the denser bands in PET-MAD: up to 12 hops that still have no saddle, and may decide the easiest path or the barrier that was asked for, get such bands from two starts, and keep the lower. Those have 7 to 35 images between their ends, whatever number the run has set, and springs of 5 eV/Å². FIRE moves them whole for up to 250 steps, and only then do their top images climb, by BFGS. They are given up 220 minutes into the search, and in this potential the search's other two limits on time are 180 minutes longer than usual.", "Fixed settings of DFT's correction of a hop: it takes up to 10 quasi-Newton steps, which start from the potential's force constants and move no atom over 0.2 Å. They end once the next is predicted to change the energy by under 0.02 eV, or 0.06 after the last that is allowed, and that change is added. A saddle whose first forces reach 0.15 eV/Å (rms) is also tested by a step off it, if any step is left.", "The remaining notes are on the crystal's structure and ground state.", "r²SCAN puts Cu's and Ag's filled d levels too high, so such a compound's gap is typically 0.8 to 1.5 eV too narrow, and can close."], "values": {"barrier_in_all_three_directions_eV": 0.71, "hops_calculated_in_DFT": [{"between": "Ag1 and Ag2", "length_Å": 4.19, "saddle_above_the_lowest_form_eV": 0.59}, {"between": "Ag2 and Ag2", "length_Å": 3.72, "saddle_above_the_lowest_form_eV": 0.71}], "neighbours_of_the_moving_ion": {"at_the_limiting_saddle": "2 O at 2.08 Å", "nearest_other_atom_there": "O at 3.11 Å", "nearest_O_there_had_they_not_moved": "1.48 to 1.56 Å", "nearest_O_when_it_is_on_its_lattice_site": "5 at 2.37 to 2.76 Å"}, "size_correction_in_the_barrier_eV": -0.05, "by_the_learned_potential_alone": {"barrier_in_all_three_directions_eV": 0.73, "energies_along_the_limiting_hop_without_size_correction_eV": [0.34, 0.42, 0.53, 0.74, 0.77, 0.78, 0.54, 0.4, 0.35], "limiting_hop_bows_by_Å": 0.3}}, "structure": {"cell": {"a": 7.348, "b": 5.972, "c": 13.643, "beta": 118.53}, "sites": [["Ag", "4e", 0.0068, 0.1737, 0.1208], ["Ag", "4e", 0.2323, 0.0869, 0.4644], ["P", "4e", 0.242, 0.696, 0.2284], ["P", "4e", 0.435, 0.6065, 0.6115], ["O", "4e", 0.1166, 0.6379, 0.7525], ["O", "4e", 0.1339, 0.5512, 0.1267], ["O", "4e", 0.2449, 0.0323, 0.0443], ["O", "4e", 0.3617, 0.5461, 0.3376], ["O", "4e", 0.4341, 0.6829, 0.7246], ["O", "4e", 0.4777, 0.7, 0.0569]], "relaxed_in": "r²SCAN", "starting_structure": "a measured one from the Crystallography Open Database"}, "ground_state": {"method": "r²SCAN", "program": "dft", "energy_above_hull_meV_per_atom": 0, "magnetic_order": "none"}, "notes_on_the_results": {"notes": ["As the potential relaxes it, without DFT, the vacancy is lowest at Ag1. It is 0.32 eV higher at Ag2.", "For the vacancy, DFT's energy is that of a structure which the potential relaxed and DFT didn't, since DFT's forces on it were already small. The path also needs 2 other kinds of hop, with lower saddles, which this calculation left to the potential.", "On the potential's vacancy and saddle, r²SCAN found forces of 0.08 eV/Å (rms). Relaxing the saddle in r²SCAN moved atoms by up to 0.06 Å. That took 1 step for the saddle.", "Of 13 candidate hops, the potential has a finished band for 9. With no correction for the cell's size, it has the limiting hop's top at 0.78 eV. The lowest hops that this calculation left to the potential are one from Ag1 to Ag2, of 2.93 Å, with its top at 0.37 eV; one from Ag1 to Ag2, of 3.57 Å, at 0.44 eV; one from Ag1 to Ag1, of 3.86 Å, at 0.50 eV. Those with no finished band include one from Ag1 to Ag2, of 5.23 Å, whose roughly relaxed middle lies at 1.14 eV.", "The easiest path, which crosses the crystal along b, takes 0.49 eV, by a calculation that rests partly on structures which only the potential relaxed.", "In the supercell the potential has 0.50 eV for the saddle that limits its own easiest path, and on the same structures, with no atom moved, a second potential, PET-OMat, has 0.47 eV."]}, "run_times": {"this_property": ["The learned potential PET-MAD, relaxations and nudged elastic bands for a vacancy's hops, then single points of the smaller cell in PET-OMat (79 atoms, at least 9 paths, minima and saddles relaxed again with 319 atoms): 13 min on 16 vCPUs (Intel Xeon).", "The learned potential PET-MAD, finite-difference Hessian to precondition DFT's steps, 3 runs (79 atoms): 88 s to 1.7 min each on 4 vCPUs (AMD EPYC), summing to 4.6 min.", "r²SCAN single point, 5 runs (79 atoms, 1 k-point, charged cell): 31 to 39 s each on 4 vCPUs (Intel Xeon), summing to 2.9 min.", "Together these used 3.9 vCPU-hours."]}}